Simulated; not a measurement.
{"series": "Al in place of Si at the grain boundaries of NiSi2 (fluorite)", "what_changes": "the boundary", "about": "These values are gathered from the members' own records, and the series may have further members that aren't given here. A pair of members is compared in the methods that have both. The methods disagree on it if two put it in opposite orders, each by more than any stated margin, and it's otherwise too close to tell if one is within that margin. Signs are counted likewise. A percentage is null where the mean size is within the margin. Agreement between methods doesn't show that they're right.", "quantities": [{"quantity": "segregation energy, in eV: the guest's lowest form at the boundary less its lowest in the bulk, so negative where it's bound", "methods_and_checks": ["r²SCAN relaxations, from a learned potential's search, with the other methods as single points on those structures, scaled to their own lattices. They're at 0 K, with one guest in a small periodic cell. A guest is kept to its named sort of site, in the bulk too, though it may prefer another. In our tests on 6 cases in conducting compounds, twice the area moved the lowest segregation energy by 0.03 eV on average (3% of the mean size, and at most 0.05 eV), and the change in the work of separation by 0.02 eV on average (2% of the mean size, and at most 0.03 eV). Harder searches on other potentials found a form over 0.05 eV lower, in the bulk or at the boundary, in 1 of 20 random cases, and on the faces in 1 of 20. The wider cells were of NiAl, RuAl and TiN, the searches were in those, ZrN and TaN, and neither had a silicide or an antisite. Too few measurements could be compared to pass or fail our segregation energies in conducting compounds. Against the only one, a loosely measured free energy in NiAl, r²SCAN bound the guest too strongly, by 438% of the measured size."], "members": [{"member": "Σ3 (111)[1-10] symmetric tilt boundary", "r²SCAN": 0.57, "PBEsol": 0.47, "RPBE": 0.38}, {"member": "Σ11 (113)[1-10] symmetric tilt boundary", "r²SCAN": 0.13, "PBEsol": 0.05, "RPBE": 0.04}, {"member": "Σ5 (310)[001] symmetric tilt boundary", "r²SCAN": 0.03, "PBEsol": 0.0, "RPBE": 0.0}, {"member": "Σ5 (210)[001] symmetric tilt boundary", "r²SCAN": 0.04, "PBEsol": 0.03, "RPBE": 0.01}], "agreement": {"margin": 0.05, "all methods": {"on_each_member's_sign": {"agree": 1, "disagree": 0, "too_close_to_tell": 3}, "on_each_pair's_order": {"agree": 3, "disagree": 0, "too_close_to_tell": 3}}, "PBEsol against r²SCAN": {"on_each_member's_sign": {"agree": 1, "disagree": 0, "too_close_to_tell": 3}, "on_each_pair's_order": {"agree": 3, "disagree": 0, "too_close_to_tell": 3}, "mean_difference": -0.055, "mean_absolute_difference_as_percent_of_the_mean_size": 28.6, "mean_absolute_difference_in_changes_between_members_as_percent_of_their_mean_size": 18.7}, "RPBE against r²SCAN": {"on_each_member's_sign": {"agree": 1, "disagree": 0, "too_close_to_tell": 3}, "on_each_pair's_order": {"agree": 3, "disagree": 0, "too_close_to_tell": 3}, "mean_difference": -0.085, "mean_absolute_difference_as_percent_of_the_mean_size": 44.2, "mean_absolute_difference_in_changes_between_members_as_percent_of_their_mean_size": 31.6}}}, {"quantity": "change in the ideal work of separation, in eV for each guest, when the boundary is parted into two free faces, with the guest in its lowest form on or just under either face", "methods_and_checks": ["r²SCAN relaxations, from a learned potential's search, with the other methods as single points on those structures, scaled to their own lattices. They're at 0 K, with one guest in a small periodic cell. A guest is kept to its named sort of site, in the bulk too, though it may prefer another. In our tests on 6 cases in conducting compounds, twice the area moved the lowest segregation energy by 0.03 eV on average (3% of the mean size, and at most 0.05 eV), and the change in the work of separation by 0.02 eV on average (2% of the mean size, and at most 0.03 eV). Harder searches on other potentials found a form over 0.05 eV lower, in the bulk or at the boundary, in 1 of 20 random cases, and on the faces in 1 of 20. The wider cells were of NiAl, RuAl and TiN, the searches were in those, ZrN and TaN, and neither had a silicide or an antisite. Too few measurements could be compared to pass or fail our changes to cohesion in conducting compounds. r²SCAN had the right sign for 0 of 2 guests that mechanical tests find to strengthen NiAl's boundaries, or for 2 of 2 with the guest left where the cut finds it. No other compound was checked."], "members": [{"member": "Σ3 (111)[1-10] symmetric tilt boundary", "r²SCAN": -0.58, "PBEsol": -0.49, "RPBE": -0.43}, {"member": "Σ11 (113)[1-10] symmetric tilt boundary", "r²SCAN": 0.42, "PBEsol": 0.41, "RPBE": 0.35}, {"member": "Σ5 (310)[001] symmetric tilt boundary", "note": "So its faces are metastable, and the value of a guest that disturbs them is unsure by up to about 0.9 eV. ", "r²SCAN": 0.27, "PBEsol": 0.23, "RPBE": 0.19}, {"member": "Σ5 (210)[001] symmetric tilt boundary", "r²SCAN": 0.38, "PBEsol": 0.29, "RPBE": 0.33}], "agreement": {"margin": 0.05, "all methods": {"on_each_member's_sign": {"agree": 4, "disagree": 0}, "on_each_pair's_order": {"agree": 5, "disagree": 0, "too_close_to_tell": 1}}, "PBEsol against r²SCAN": {"on_each_member's_sign": {"agree": 4, "disagree": 0}, "on_each_pair's_order": {"agree": 5, "disagree": 0, "too_close_to_tell": 1}, "mean_difference": -0.0125, "mean_absolute_difference_as_percent_of_the_mean_size": 13.9, "mean_absolute_difference_in_changes_between_members_as_percent_of_their_mean_size": 18.3}, "RPBE against r²SCAN": {"on_each_member's_sign": {"agree": 4, "disagree": 0}, "on_each_pair's_order": {"agree": 5, "disagree": 0, "too_close_to_tell": 1}, "mean_difference": -0.0125, "mean_absolute_difference_as_percent_of_the_mean_size": 21.2, "mean_absolute_difference_in_changes_between_members_as_percent_of_their_mean_size": 22.8}}}]}